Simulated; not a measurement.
{"material": "amorphous SiO₂/largely crystalline HfO₂ with an oxide layer of 75% Mo and 25% La", "family": "dipole layers between amorphous silica and largely crystalline hafnia", "design": {"dopant": "Mo", "codopant": "La", "share": 25}, "added_cations_1e14_per_cm2": {"La": 1.81, "Mo": 5.44}, "method": "Learned potentials made this structure. NEP89 quenched the two films, and PET-MAD relaxed them, and then, with every mass set to 25 u, melted the middle of the stack at 5000 K, held it at 3200 K for 4.5 ps, cooled it to 1400 K in 9 ps and then to 100 K, and relaxed it. r²SCAN at 500 eV (PAW, Γ point, dipole correction) then relaxed it for up to 12 steps, towards 0.12 eV/Å. Atoms tagged 0 stayed where the potentials put them, and those tagged 2 moved as one body. The undoped stacks' and crystalline oxides' values were calculated beforehand in the DFT code, with the same PAW files. A threshold shift is the vacuum step of a blank, which is the same stack with a layer of HfO₂, less this stack's.", "check_against_measurements": "This method missed its check: for six elements, differences between mean shifts were 0.32 V off, where 0.25 was allowed and predicting no change gives 0.44. That supports a large change's direction, and not its size. The other quantities are unchecked. No measured shift was compared for Mo.", "limits": "There is no silicon channel, gate metal or fixed charge, and the layer was put at the interface by hand. The potentials have no explicit long-range electrostatics. PET-MAD's energies favour large dipoles more than r²SCAN's do, so it probably exaggerates differences between layers. The slab's free faces can set its gap. The melt's height is fixed by an assumed volume for each oxide, which the added thickness mostly repeats.", "note": "This is one small glass. Its step scatters from glass to glass by 0.6 to 1.2 V, depending on the layer, so only the mean of many is a prediction. A state's shares are as the DFT code divides it among the atoms, and another division would give other shares.", "zero_of_the_shifts": "The blank only adds HfO₂ to HfO₂, which should shift nothing, yet its vacuum step lies 0.26 ± 0.05 V from that of the stack with no layer, for an unknown cause. So the zero of these shifts is unsure by about that much, and those from the blank were mostly more negative than the measured ones.", "threshold_shift_of_all_cells_V": {"mean": -0.326, "standard_error": 0.084, "cells": 125, "mean_from_the_stack_with_no_layer": -0.053}, "r2SCAN": {"vacuum_step_hafnia_less_silica_eV": 0.089, "slab_gap_eV": 2.097, "highest_filled_state_shares": {"Si": 0.0, "O": 0.94, "Hf": 0.04, "Mo": 0.01, "La": 0.01}, "lowest_empty_state_shares": {"Si": 0.0, "O": 0.41, "Hf": 0.03, "Mo": 0.56, "La": 0.01}, "threshold_shift_V": -2.182, "largest_force_left_eV_per_angstrom": 0.091, "dopants": {"La": {"effective_coordination_number": 6.11, "oxygen_bond_angstrom": 2.455, "share_of_its_oxygens_on_Si": 0.0, "share_of_its_oxygens_on_Hf": 0.75}, "Mo": {"effective_coordination_number": 4.19, "oxygen_bond_angstrom": 1.801, "share_of_its_oxygens_on_Si": 0.0, "share_of_its_oxygens_on_Hf": 0.6}}, "Si_O_Si_bridges": 48, "oxygens_on_one_Si": 0, "O_O_bonds": 0}, "structure_from_the_learned_potentials": {"cell_angstrom": [10.5, 10.5, 31.0], "elements": "Si O Si Si Si O O O O Si O O Si O O O O O Si O O Si O O Si Si O Si O Si O O O O Si O O Si O Si O O O Si Si O Si Si Si O Si O O O Si O O O O O O O O Si O O O O O Si O O O Hf Hf Hf Hf Hf Hf O Hf O Hf O O O O O Hf Hf O O O O Hf O O O Hf O O O O O Hf O O O O Hf Hf Hf Hf O O O O O O O O Hf O Hf O O O Hf O O O O Hf O O O O Hf O Hf O O Hf O O O O Mo O O Mo La O O O La O O Mo O O O Mo O O O O O Mo O O O Mo", "tags": "11110110001110111110001100100110001001000111100100111100011001000011011112122121111121212221122221111212121121221211221111211221112211222222122211111111111111111111111111111", "positions_angstrom": [[9.328, 8.678, 12.017], [8.806, 10.2, 12.246], [6.578, 7.658, 12.134], [2.28, 7.259, 9.717], [8.864, 7.868, 6.607], [10.17, 2.024, 12.071], [1.647, 5.978, 10.502], [5.533, 2.681, 6.944], [7.373, 4.471, 6.304], [2.384, 2.802, 9.16], [3.821, 7.461, 15.845], [9.274, 3.915, 10.591], [5.064, 4.937, 11.954], [10.433, 10.126, 8.835], [4.459, 10.034, 10.732], [8.722, 1.17, 10.051], [9.319, 8.135, 10.485], [3.241, 1.696, 9.956], [8.05, 7.478, 9.672], [9.747, 3.645, 5.655], [7.304, 3.575, 8.748], [9.928, 2.061, 6.036], [5.893, 6.237, 12.491], [3.041, 9.452, 12.984], [4.35, 5.27, 9.064], [6.373, 3.944, 7.455], [2.313, 8.409, 10.844], [0.784, 9.171, 7.823], [3.167, 4.187, 8.945], [1.99, 5.525, 12.043], [0.858, 4.396, 12.324], [6.188, 0.344, 5.926], [8.029, 0.079, 7.771], [1.421, 7.861, 8.508], [0.13, 3.374, 11.29], [2.064, 2.247, 7.696], [4.922, 0.519, 8.278], [5.961, 2.044, 12.095], [10.311, 8.581, 6.686], [8.949, 4.845, 6.437], [3.718, 6.763, 9.144], [0.329, 8.736, 12.596], [8.103, 7.847, 12.779], [8.53, 4.504, 9.299], [4.61, 0.862, 9.816], [1.906, 10.106, 7.14], [2.13, 1.106, 6.563], [8.835, 1.21, 11.662], [5.07, 1.144, 6.778], [5.334, 5.141, 7.796], [4.474, 9.926, 12.352], [5.656, 8.858, 12.771], [5.751, 1.791, 10.506], [7.963, 5.895, 9.861], [7.746, 10.481, 6.165], [3.649, 1.097, 5.98], [9.071, 6.394, 5.932], [5.25, 4.95, 10.355], [5.628, 3.547, 12.549], [9.815, 1.931, 7.664], [0.899, 1.515, 5.565], [5.08, 0.874, 12.872], [9.45, 4.824, 7.994], [9.256, 0.728, 8.603], [8.181, 7.773, 8.092], [7.981, 8.925, 5.725], [3.474, 4.928, 12.236], [7.532, 1.814, 12.409], [8.751, 1.072, 5.448], [1.913, 8.394, 12.424], [6.742, 7.974, 10.53], [1.081, 3.019, 10.049], [5.437, 0.735, 21.627], [7.055, 9.145, 25.123], [2.089, 7.416, 20.237], [8.805, 6.561, 24.024], [5.303, 1.31, 24.022], [5.705, 2.138, 19.92], [5.303, 6.559, 24.025], [3.708, 6.112, 19.98], [6.974, 4.863, 21.478], [6.802, 8.73, 20.45], [7.863, 5.076, 18.2], [8.728, 3.875, 21.769], [1.802, 10.44, 25.492], [9.539, 9.457, 19.496], [0.058, 5.153, 23.545], [1.754, 6.12, 21.878], [0.054, 9.148, 25.124], [1.803, 6.56, 24.028], [0.051, 10.402, 23.54], [1.736, 1.062, 21.945], [7.488, 0.962, 19.715], [3.552, 10.397, 23.537], [0.054, 3.896, 25.126], [7.055, 2.423, 23.734], [1.802, 2.746, 25.549], [7.07, 6.144, 19.888], [8.656, 7.728, 20.246], [8.948, 9.074, 21.849], [7.267, 3.592, 19.616], [8.805, 7.997, 25.551], [0.034, 7.034, 20.199], [5.303, 10.438, 25.494], [7.35, 10.315, 21.463], [0.055, 7.678, 23.734], [6.592, 1.812, 15.379], [1.741, 5.465, 16.579], [8.802, 10.439, 25.498], [5.247, 7.328, 20.211], [8.805, 1.31, 24.023], [3.554, 9.146, 25.122], [0.064, 10.284, 21.342], [1.804, 8.0, 25.552], [5.547, 6.385, 21.96], [8.932, 1.193, 21.831], [7.056, 10.396, 23.538], [3.553, 7.672, 23.736], [3.906, 8.685, 20.718], [8.665, 6.388, 21.885], [2.298, 10.335, 19.351], [9.253, 2.708, 20.222], [0.053, 2.43, 23.731], [8.868, 0.193, 18.069], [6.209, 5.99, 17.354], [7.055, 7.672, 23.735], [8.801, 5.188, 25.495], [3.339, 0.072, 21.258], [1.092, 2.94, 17.868], [1.576, 9.02, 21.415], [5.304, 2.746, 25.548], [3.55, 5.145, 23.542], [10.399, 5.279, 21.39], [3.686, 1.848, 20.128], [7.051, 5.146, 23.54], [3.553, 2.423, 23.734], [5.302, 5.187, 25.498], [3.552, 3.894, 25.125], [8.805, 2.747, 25.551], [1.801, 1.312, 24.02], [9.226, 3.195, 14.857], [5.304, 7.997, 25.548], [7.054, 3.894, 25.123], [1.804, 5.189, 25.505], [4.84, 10.49, 15.577], [8.942, 2.268, 17.871], [2.959, 1.228, 17.142], [2.252, 7.33, 16.474], [2.113, 7.848, 18.202], [5.376, 2.091, 17.904], [6.619, 7.732, 17.212], [3.04, 4.071, 21.25], [0.668, 3.482, 21.015], [6.585, 7.906, 15.448], [9.612, 4.632, 19.37], [7.096, 10.058, 14.816], [1.198, 8.229, 15.486], [7.263, 3.868, 16.711], [0.673, 4.664, 17.854], [2.005, 6.86, 12.969], [1.55, 5.304, 19.238], [8.27, 7.256, 18.085], [1.579, 0.98, 18.249], [8.817, 0.671, 15.939], [0.1, 1.219, 19.659], [7.412, 9.582, 17.294], [5.268, 8.245, 18.234], [5.389, 3.596, 21.308], [8.253, 2.516, 16.052], [0.444, 0.063, 17.312], [9.639, 5.089, 17.009], [4.053, 2.809, 15.238], [4.738, 1.636, 16.24]]}, "structure_after_r2SCAN": {"cell_angstrom": [10.5, 10.5, 31.0], "elements": "Si O Si Si Si O O O O Si O O Si O O O O O Si O O Si O O Si Si O Si O Si O O O O Si O O Si O Si O O O Si Si O Si Si Si O Si O O O Si O O O O O O O O Si O O O O O Si O O O Hf Hf Hf Hf Hf Hf O Hf O Hf O O O O O Hf Hf O O O O Hf O O O Hf O O O O O Hf O O O O Hf Hf Hf Hf O O O O O O O O Hf O Hf O O O Hf O O O O Hf O O O O Hf O Hf O O Hf O O O O Mo O O Mo La O O O La O O Mo O O O Mo O O O O O Mo O O O Mo", "tags": "11110110001110111110001100100110001001000111100100111100011001000011011112122121111121212221122221111212121121221211221111211221112211222222122211111111111111111111111111111", "positions_angstrom": [[9.344, 8.666, 12.002], [8.822, 10.189, 12.216], [6.594, 7.678, 12.137], [2.282, 7.262, 9.722], [8.864, 7.868, 6.607], [10.178, 2.01, 12.058], [1.638, 5.984, 10.5], [5.533, 2.681, 6.944], [7.373, 4.471, 6.304], [2.384, 2.802, 9.16], [3.892, 7.699, 15.729], [9.284, 3.91, 10.585], [5.075, 4.956, 11.948], [10.433, 10.126, 8.835], [4.467, 10.037, 10.723], [8.717, 1.178, 10.04], [9.332, 8.133, 10.462], [3.241, 1.694, 9.95], [8.052, 7.477, 9.674], [9.747, 3.645, 5.655], [7.304, 3.575, 8.748], [9.928, 2.061, 6.036], [5.881, 6.268, 12.482], [3.067, 9.459, 12.978], [4.35, 5.27, 9.064], [6.373, 3.944, 7.455], [2.333, 8.402, 10.855], [0.784, 9.171, 7.823], [3.167, 4.187, 8.945], [1.994, 5.527, 12.04], [0.871, 4.39, 12.316], [6.188, 0.344, 5.926], [8.029, 0.079, 7.771], [1.421, 7.861, 8.508], [0.136, 3.368, 11.294], [2.064, 2.247, 7.696], [4.922, 0.519, 8.278], [5.967, 2.06, 12.082], [10.311, 8.581, 6.686], [8.949, 4.845, 6.437], [3.718, 6.763, 9.144], [0.344, 8.733, 12.566], [8.128, 7.824, 12.743], [8.531, 4.504, 9.302], [4.615, 0.867, 9.819], [1.906, 10.106, 7.14], [2.13, 1.106, 6.563], [8.843, 1.202, 11.651], [5.07, 1.144, 6.778], [5.334, 5.141, 7.796], [4.495, 9.939, 12.348], [5.691, 8.894, 12.75], [5.754, 1.807, 10.491], [7.967, 5.894, 9.863], [7.746, 10.481, 6.165], [3.649, 1.097, 5.98], [9.071, 6.394, 5.932], [5.26, 4.962, 10.348], [5.66, 3.569, 12.523], [9.815, 1.931, 7.664], [0.899, 1.515, 5.565], [5.073, 0.903, 12.847], [9.45, 4.824, 7.994], [9.256, 0.728, 8.603], [8.181, 7.773, 8.092], [7.981, 8.925, 5.725], [3.482, 4.931, 12.207], [7.536, 1.801, 12.389], [8.751, 1.072, 5.448], [1.931, 8.399, 12.441], [6.745, 7.981, 10.521], [1.08, 3.014, 10.045], [5.547, 0.99, 21.549], [7.163, 9.399, 25.042], [2.195, 7.67, 20.132], [8.913, 6.814, 23.943], [5.41, 1.563, 23.94], [5.817, 2.395, 19.829], [5.411, 6.812, 23.944], [3.819, 6.377, 19.876], [7.083, 5.129, 21.399], [6.901, 8.984, 20.386], [8.014, 5.325, 18.106], [8.841, 4.136, 21.69], [1.91, 10.694, 25.411], [9.604, 9.744, 19.428], [0.166, 5.406, 23.464], [1.867, 6.383, 21.782], [0.162, 9.401, 25.042], [1.911, 6.813, 23.947], [0.158, 10.655, 23.458], [1.844, 1.31, 21.854], [7.57, 1.207, 19.631], [3.66, 10.65, 23.456], [0.162, 4.149, 25.044], [7.163, 2.676, 23.652], [1.909, 2.999, 25.468], [7.19, 6.406, 19.804], [8.761, 7.988, 20.171], [9.053, 9.323, 21.778], [7.4, 3.853, 19.533], [8.913, 8.25, 25.47], [0.133, 7.295, 20.115], [5.411, 10.691, 25.413], [7.456, 10.568, 21.387], [0.163, 7.932, 23.652], [6.663, 2.066, 15.261], [1.881, 5.695, 16.512], [8.91, 10.692, 25.417], [5.356, 7.591, 20.135], [8.913, 1.564, 23.942], [3.662, 9.399, 25.041], [0.173, 10.531, 21.284], [1.911, 8.253, 25.471], [5.646, 6.633, 21.869], [9.042, 1.451, 21.733], [7.164, 10.649, 23.457], [3.661, 7.925, 23.655], [4.008, 8.945, 20.616], [8.768, 6.643, 21.8], [2.403, 10.574, 19.27], [9.355, 2.966, 20.161], [0.161, 2.683, 23.65], [8.931, 0.453, 17.973], [6.313, 6.204, 17.308], [7.162, 7.926, 23.653], [8.908, 5.441, 25.414], [3.453, 0.327, 21.189], [1.194, 3.168, 17.795], [1.682, 9.27, 21.323], [5.412, 2.999, 25.467], [3.658, 5.398, 23.461], [10.511, 5.539, 21.317], [3.81, 2.086, 20.028], [7.159, 5.4, 23.459], [3.661, 2.676, 23.653], [5.41, 5.44, 25.416], [3.66, 4.148, 25.044], [8.913, 3.0, 25.47], [1.909, 1.565, 23.939], [9.261, 3.367, 14.652], [5.412, 8.25, 25.467], [7.162, 4.147, 25.042], [1.911, 5.442, 25.423], [4.938, 10.72, 15.577], [8.997, 2.492, 17.764], [3.034, 1.493, 17.07], [2.331, 7.545, 16.371], [2.182, 8.114, 18.083], [5.493, 2.394, 17.794], [6.721, 7.944, 17.143], [3.17, 4.351, 21.165], [0.78, 3.746, 20.94], [6.698, 8.112, 15.374], [9.752, 4.867, 19.273], [7.172, 10.279, 14.802], [1.266, 8.384, 15.33], [7.468, 4.176, 16.572], [0.785, 4.899, 17.798], [2.019, 6.859, 12.967], [1.668, 5.566, 19.167], [8.388, 7.497, 17.984], [1.63, 1.211, 18.205], [8.912, 0.906, 15.841], [0.231, 1.485, 19.582], [7.482, 9.817, 17.207], [5.365, 8.473, 18.144], [5.507, 3.846, 21.211], [8.297, 2.743, 15.887], [0.527, 0.288, 17.242], [9.796, 5.378, 16.916], [4.157, 3.014, 15.119], [4.73, 1.86, 16.214]]}, "run_times": ["melt and quench of 2 cells with the learned potential PET-MAD, 64 runs (173 atoms): 2,351 to 5,609 s each on 4 vCPUs (AMD EPYC, Intel Xeon).", "r²SCAN relaxation, 127 runs (173 atoms): 161 to 933 s each on 16 vCPUs (AMD EPYC, Intel Xeon).", "HSE06 single point, 4 runs (173 atoms): 524 to 1,061 s each on 16 vCPUs (AMD EPYC, Intel Xeon)."]}